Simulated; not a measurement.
{"formula": "V6CoAs", "space_group": "Pm-3", "property": "relaxed structure and formation energy", "method": {"name": "r²SCAN", "program": "dft", "known_error": "On magnetic metals in our tests, it missed measured formation enthalpies by 0.08 eV per atom and volumes by 2% on average. Its competing phases and elements may have used any of our builds. Put on one zero, their energies agreed within 0.13 meV per atom in nine of ten, but about one magnetic run in fifty ended in another state."}, "notes": ["A learned potential took the relaxation's first steps, and DFT finished it. No distortion of lower symmetry was looked for, except any that an order of spins or orbitals brings, so the crystal may be unstable against one.", "The hull is built from a list of measured and predicted phases of these elements, in the same method. Most of those were relaxed by a learned potential and then loosely by DFT, which in a few left the potential's cell as it was.", "In our tests the cohesive energies of 22 transition metals missed by 0.4 eV per atom on average, and a compound carries its elements' errors in proportion.", "The states at the Fermi level are averaged over about 0.1 eV.", "The formation energy is relative to bcc V, ferromagnetic fcc Co (lower in r²SCAN than its usual form) and black As (not its usual form).", "Our list of phases has no other structure of this formula, so none was compared.", "r²SCAN puts the magnetic metals Cr, Fe and Co too low in energy beside many of their compounds, so one that has been made can seem unstable, most of all where that element is among its competing phases. In our tests, the formation energies of CoSb, Co₂P, Zr₂Co, HfCo₂, FeGe, FeSi and Cr₃Si lay about 0.1 to 0.2 eV per atom above measured ones, but those of Pt's alloys with Cr or Fe (CrPt₃, FePt, FePt₃ and Fe₃Pt) lay about as far below.", "r²SCAN can give a metal moments that are too large, or that the real one lacks, and can choose the wrong order."], "caution": "Some of these results are doubtful; see the notes after them.", "values": {"formation_energy_eV_per_atom": -0.281, "energy_above_hull_meV_per_atom": 62, "cohesive_energy_eV_per_atom": 4.73, "band_gap_eV": 0.0, "states_at_fermi_level_per_eV_per_atom": 1.14, "unenhanced_sommerfeld_coefficient_mJ_per_K2_per_mol_of_atoms": 2.69, "density_g_per_cm3": 7.14, "volume_Å3_per_atom": 12.78, "magnetic_order": "ferromagnetic", "kind_of_order_is_decided_in_this_method": false, "net_moment_μB_per_formula_unit": 2.24, "dimensions_of_bonding": 3, "is_polar": false, "nearest_neighbours_Å": {"V–V": 2.29, "V–Co": 2.6, "V–As": 2.63}, "neighbours": {"V": "10 V (1 at 2.29, 1 at 2.39 and 8 at 2.86 Å), 2 Co at 2.60 Å and 2 As at 2.63 Å", "Co": "12 V at 2.60 Å [icosahedron]", "As": "12 V at 2.63 Å [AsV₁₂ icosahedron]"}, "lowest_mixture_of_other_formulas": [{"formula": "V3As", "space_group": "Pm-3n", "share_of_atoms": 0.5, "formation_energy_eV_per_atom": -0.527, "structure_is_from": "the Materials Project"}, {"formula": "V3Co", "space_group": "Pm-3n", "share_of_atoms": 0.5, "formation_energy_eV_per_atom": -0.16, "structure_is_from": "the Materials Project"}], "energy_above_that_mixture_meV_per_atom": 62}, "structure": {"cell": {"a": 4.677}, "sites": [["V", "6f", 0.2443, 0, 0.5], ["Co", "1a", 0, 0, 0], ["As", "1b", 0.5, 0.5, 0.5]], "relaxed_in": "r²SCAN", "before_relaxation": {"source": "a calculated one from the Open Quantum Materials Database", "space_group": "Pm-3", "cell": {"a": 4.675}, "sites": [["V", "6f", 0.2432, 0, 0.5], ["Co", "1a", 0, 0, 0], ["As", "1b", 0.5, 0.5, 0.5]]}}, "notes_on_the_results": {"notes": ["Another state ties with parallel spins, which are shown by convention.", "The magnetic order is undecided, since the lowest states are too close to rank with confidence."]}, "run_times": {"relaxation_and_ground_state": ["The learned potential PET-OMat, first guess at the structure, which DFT may not use (8 atoms): 10 s on 4 vCPUs (AMD EPYC).", "r²SCAN single point, 11 runs (8 atoms): from 6 s (432 k-points, light settings) to 33 s (432 k-points, spin-polarised, light settings) on 4 vCPUs (AMD EPYC), summing to 3.8 min.", "r²SCAN single point, 7 runs (spin-polarised): from 10 s (16 atoms, 6×6×6 k-mesh, light settings) to 33 s (16 atoms, 432 k-points) on 16 vCPUs (AMD EPYC), summing to 1.9 min.", "r²SCAN relaxation, 2 runs (spin-polarised, 5 steps): 10 s (8 atoms, 432 k-points) and 28 s (16 atoms, 180 k-points) on 16 vCPUs (AMD EPYC).", "r²SCAN single point with band energies (8 atoms, 864 k-points, bands at 121 k-points, spin-polarised): 12 s on 16 vCPUs (AMD EPYC).", "Together these used 60 vCPU-minutes."]}}